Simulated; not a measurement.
{"series": "Exchange of hydroxide, oxide or water for Cl⁻, and a proton, to give Zr(IV) with n × chloride, at a net charge of 0", "what_changes": "the number of ligands, n", "about": "These values are gathered from the members' own records, and the series may have further members that aren't given here. A pair of members is compared in the methods that have both. The methods disagree on it if two put it in opposite orders, each by more than any stated margin, and it's otherwise too close to tell if one is within that margin. Signs are counted likewise. A percentage is null where the mean size is within the margin. Agreement between methods doesn't show that they're right.", "quantities": [{"quantity": "log₁₀ K of exchange, with 12 outer waters", "methods_and_checks": ["Single points in def2-TZVPD and SMD water, with any CCSD(T) in a local approximation (DLPNO) and near its basis limit, on B3LYP-D4's structures and vibrations of the lowest forms that a learned potential proposed, at 25 °C. Any CCSD(T) has ωB97M-V's outer waters. All methods share their arrangements, which scatter by about 6 kJ/mol a solute, so small differences between members may be chance. We found too few measured constants of this sort to check it. As a rough guide, this is the check of our binding constants. Against 553 binding constants that were measured, or follow from measured constants, ωB97M-V's values with 12 outer waters were 2.5 powers of ten off on average (50% of their mean size), with a mean error of +1.8."], "members": [{"member": "n = 1", "note": "[Zr(OH)₄(H₂O)₂] + Cl⁻ + H⁺ ⇌ [ZrCl(OH)₃(H₂O)₂] + H₂O.", "ωB97M-V": 2.4, "PBE0-D3(BJ)": 1.6, "r²SCAN-D4": -0.1, "CCSD(T)": 4.1}, {"member": "n = 2", "note": "[ZrCl(OH)₃(H₂O)₂] + Cl⁻ + H⁺ ⇌ [ZrCl₂(OH)₂(H₂O)₂] + H₂O.", "ωB97M-V": 0.5, "PBE0-D3(BJ)": -0.2, "r²SCAN-D4": -0.6, "CCSD(T)": 2.7}, {"member": "n = 3", "note": "[ZrCl₂(OH)₂(H₂O)₂] + Cl⁻ + H⁺ ⇌ [ZrCl₃(OH)(H₂O)₂] + H₂O.", "ωB97M-V": -0.3, "PBE0-D3(BJ)": -0.4, "r²SCAN-D4": -1.5, "CCSD(T)": 2.0}, {"member": "n = 4", "note": "[ZrCl₃(OH)(H₂O)₂] + Cl⁻ + H⁺ ⇌ [ZrCl₄(H₂O)₂] + H₂O.", "ωB97M-V": -5.4, "PBE0-D3(BJ)": -5.4, "r²SCAN-D4": -6.6, "CCSD(T)": -3.0}], "agreement": {"margin": 0.5, "all methods": {"on_each_member's_sign": {"agree": 1, "disagree": 2, "too_close_to_tell": 1}, "on_each_pair's_order": {"agree": 4, "disagree": 0, "too_close_to_tell": 2}}, "PBE0-D3(BJ) against ωB97M-V": {"on_each_member's_sign": {"agree": 2, "disagree": 0, "too_close_to_tell": 2}, "on_each_pair's_order": {"agree": 5, "disagree": 0, "too_close_to_tell": 1}, "mean_difference": -0.4, "mean_absolute_difference_as_percent_of_the_mean_size": 18.6, "mean_absolute_difference_in_changes_between_members_as_percent_of_their_mean_size": 12.4}, "r²SCAN-D4 against ωB97M-V": {"on_each_member's_sign": {"agree": 1, "disagree": 0, "too_close_to_tell": 3}, "on_each_pair's_order": {"agree": 5, "disagree": 0, "too_close_to_tell": 1}, "mean_difference": -1.5, "mean_absolute_difference_as_percent_of_the_mean_size": 69.8, "mean_absolute_difference_in_changes_between_members_as_percent_of_their_mean_size": 17.4}, "CCSD(T) against ωB97M-V": {"on_each_member's_sign": {"agree": 2, "disagree": 0, "too_close_to_tell": 2}, "on_each_pair's_order": {"agree": 6, "disagree": 0}, "mean_difference": 2.15, "mean_absolute_difference_as_percent_of_the_mean_size": 100.0, "mean_absolute_difference_in_changes_between_members_as_percent_of_their_mean_size": 9.1}}}, {"quantity": "log₁₀ K of exchange, with no outer waters", "methods_and_checks": ["Single points in def2-TZVPD and SMD water, with any CCSD(T) in a local approximation (DLPNO) and near its basis limit, on B3LYP-D4's structures and vibrations of the lowest forms that a learned potential proposed, at 25 °C. Each species' form was chosen by ωB97M-V, allowing for outer waters, and so needn't be its lowest without them, or in another method. We found too few measured constants of this sort to check it. As a rough guide, this is the check of our binding constants. Against 553 binding constants that were measured, or follow from measured constants, ωB97M-V's values with no outer waters were 9.3 powers of ten off on average (185% of their mean size), with a mean error of +9.3."], "members": [{"member": "n = 1", "note": "[Zr(OH)₄(H₂O)₂] + Cl⁻ + H⁺ ⇌ [ZrCl(OH)₃(H₂O)₂] + H₂O.", "ωB97M-V": 9.5, "PBE0-D3(BJ)": 12.9, "r²SCAN-D4": 11.6, "LC-ωPBE-D3(BJ)": 13.0, "CCSD(T)": 12.9}, {"member": "n = 2", "note": "[ZrCl(OH)₃(H₂O)₂] + Cl⁻ + H⁺ ⇌ [ZrCl₂(OH)₂(H₂O)₂] + H₂O.", "ωB97M-V": 6.2, "PBE0-D3(BJ)": 9.5, "r²SCAN-D4": 8.3, "LC-ωPBE-D3(BJ)": 9.6, "CCSD(T)": 10.0}, {"member": "n = 3", "note": "[ZrCl₂(OH)₂(H₂O)₂] + Cl⁻ + H⁺ ⇌ [ZrCl₃(OH)(H₂O)₂] + H₂O.", "ωB97M-V": 3.3, "PBE0-D3(BJ)": 6.9, "r²SCAN-D4": 5.5, "LC-ωPBE-D3(BJ)": 6.7, "CCSD(T)": 7.3}, {"member": "n = 4", "note": "[ZrCl₃(OH)(H₂O)₂] + Cl⁻ + H⁺ ⇌ [ZrCl₄(H₂O)₂] + H₂O.", "ωB97M-V": 0.9, "PBE0-D3(BJ)": 4.9, "r²SCAN-D4": 3.6, "LC-ωPBE-D3(BJ)": 4.1, "CCSD(T)": 5.0}], "agreement": {"margin": 0.5, "all methods": {"on_each_member's_sign": {"agree": 4, "disagree": 0}, "on_each_pair's_order": {"agree": 6, "disagree": 0}}, "PBE0-D3(BJ) against ωB97M-V": {"on_each_member's_sign": {"agree": 4, "disagree": 0}, "on_each_pair's_order": {"agree": 6, "disagree": 0}, "mean_difference": 3.58, "mean_absolute_difference_as_percent_of_the_mean_size": 71.9, "mean_absolute_difference_in_changes_between_members_as_percent_of_their_mean_size": 8.0}, "r²SCAN-D4 against ωB97M-V": {"on_each_member's_sign": {"agree": 4, "disagree": 0}, "on_each_pair's_order": {"agree": 6, "disagree": 0}, "mean_difference": 2.28, "mean_absolute_difference_as_percent_of_the_mean_size": 45.7, "mean_absolute_difference_in_changes_between_members_as_percent_of_their_mean_size": 6.6}, "LC-ωPBE-D3(BJ) against ωB97M-V": {"on_each_member's_sign": {"agree": 4, "disagree": 0}, "on_each_pair's_order": {"agree": 6, "disagree": 0}, "mean_difference": 3.38, "mean_absolute_difference_as_percent_of_the_mean_size": 67.8, "mean_absolute_difference_in_changes_between_members_as_percent_of_their_mean_size": 3.1}, "CCSD(T) against ωB97M-V": {"on_each_member's_sign": {"agree": 4, "disagree": 0}, "on_each_pair's_order": {"agree": 6, "disagree": 0}, "mean_difference": 3.83, "mean_absolute_difference_as_percent_of_the_mean_size": 76.9, "mean_absolute_difference_in_changes_between_members_as_percent_of_their_mean_size": 8.0}}}, {"quantity": "the product's shortest bond from the centre to that ligand, in Å", "methods_and_checks": ["B3LYP-D4 in C-PCM water, with no outer waters. Each species' form was chosen by ωB97M-V, allowing for outer waters, and so needn't be its lowest without them, or in another method."], "members": [{"member": "n = 1", "note": "In [ZrCl(OH)₃(H₂O)₂].", "B3LYP-D4": 2.56}, {"member": "n = 2", "note": "In [ZrCl₂(OH)₂(H₂O)₂].", "B3LYP-D4": 2.476}, {"member": "n = 3", "note": "In [ZrCl₃(OH)(H₂O)₂].", "B3LYP-D4": 2.44}, {"member": "n = 4", "note": "In [ZrCl₄(H₂O)₂].", "B3LYP-D4": 2.406}]}]}